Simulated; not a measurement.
{"formula": "MgNi3C", "space_group": "Pm-3m", "property": "phonon-limited electrical resistivity", "method": {"name": "An attempt at harmonic phonons and their coupling to each spin's electrons by linear response in PBEsol, without spin–orbit coupling", "program": "dft", "known_error": "It leaves out magnons and disorder of the spins, and in our tests it gave 0.24 to 0.79 times the measured resistivities of seven magnets that are ordered at 300 K, and Fe's current a polarisation of 21%, against 77% measured in a film (arXiv:2412.20531)."}, "notes": ["It's in PBEsol since we don't run r²SCAN's linear response on magnets."], "caution": "The crystal's structure or ground state is in some doubt; see the notes after the results.", "values": {"resistivity_300K_microohm_cm": null}, "structure": {"cell": {"a": 3.784}, "sites": [["Mg", "1a", 0, 0, 0], ["Ni", "3c", 0, 0.5, 0.5], ["C", "1b", 0.5, 0.5, 0.5]], "relaxed_in": "r²SCAN", "starting_structure": "a calculated one from the Materials Project"}, "ground_state": {"method": "r²SCAN", "program": "dft", "energy_above_hull_meV_per_atom": 53, "magnetic_order": "ferromagnetic", "kind_of_order_is_decided_in_this_method": false}, "notes_on_the_results": {"notes": ["No value is given. PBEsol loses its moments, so the response would be of another state than the ground state's. Either state may be the real one.", "The remaining notes are on the crystal's structure and ground state.", "The magnetic order is undecided, since the lowest states are too close to rank with confidence. DFT often gives a metal weak moments that the real one lacks, so this one's may not be real."]}, "run_times": {"this_property": ["PBEsol single point, 3 runs (5 atoms): from 4 s (1,458 k-points) to 5 s (256 k-points, spin-polarised) on 4 vCPUs, summing to 13 s.", "PBEsol relaxation (5 atoms, 686 k-points, 5 steps): 6 s on 4 vCPUs (Intel Xeon).", "Together these used 76 vCPU-seconds."]}}